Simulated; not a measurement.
{"material": "amorphous SiO₂/largely crystalline HfO₂ with an oxide layer of 50% In and 50% Sc", "family": "dipole layers between amorphous silica and largely crystalline hafnia", "design": {"dopant": "In", "codopant": "Sc", "share": 50}, "added_cations_1e14_per_cm2": {"In": 3.63, "Sc": 3.63}, "method": "Learned potentials made this structure. NEP89 quenched the two films, and PET-MAD relaxed them, and then, with every mass set to 25 u, melted the middle of the stack at 5000 K, held it at 3200 K for 4.5 ps, cooled it to 1400 K in 9 ps and then to 100 K, and relaxed it. r²SCAN at 500 eV (PAW, Γ point, dipole correction) then relaxed it for up to 12 steps, towards 0.12 eV/Å. Atoms tagged 0 stayed where the potentials put them, and those tagged 2 moved as one body. The undoped stacks' and crystalline oxides' values were calculated beforehand in the DFT code, with the same PAW files. A threshold shift is the vacuum step of a blank, which is the same stack with a layer of HfO₂, less this stack's.", "check_against_measurements": "This method missed its check: for six elements, differences between mean shifts were 0.32 V off, where 0.25 was allowed and predicting no change gives 0.44. That supports a large change's direction, and not its size. The other quantities are unchecked. No measured shift was compared for In. Measured with Sc alone, in other stacks: −0.05 V for a whole film of its oxide, with fixed charge taken out (Adachi et al., ECS Transactions 11(4), 157, 2007).", "limits": "There is no silicon channel, gate metal or fixed charge, and the layer was put at the interface by hand. The potentials have no explicit long-range electrostatics. PET-MAD's energies favour large dipoles more than r²SCAN's do, so it probably exaggerates differences between layers. The slab's free faces can set its gap. The melt's height is fixed by an assumed volume for each oxide, which the added thickness mostly repeats.", "note": "This is one small glass. Its step scatters from glass to glass by 0.6 to 1.2 V, depending on the layer, so only the mean of many is a prediction. A state's shares are as the DFT code divides it among the atoms, and another division would give other shares.", "zero_of_the_shifts": "The blank only adds HfO₂ to HfO₂, which should shift nothing, yet its vacuum step lies 0.26 ± 0.05 V from that of the stack with no layer, for an unknown cause. So the zero of these shifts is unsure by about that much, and those from the blank were mostly more negative than the measured ones. This layer's mean shift is negative from the blank and positive from the stack with no layer, so the calculation doesn't show which way it moves a threshold.", "threshold_shift_of_all_cells_V": {"mean": -0.08, "standard_error": 0.066, "cells": 127, "mean_from_the_stack_with_no_layer": 0.192}, "r2SCAN": {"vacuum_step_hafnia_less_silica_eV": -2.818, "slab_gap_eV": 2.208, "highest_filled_state_shares": {"Si": 0.04, "O": 0.96, "Hf": 0.0, "Sc": 0.0, "In": 0.0}, "lowest_empty_state_shares": {"Si": 0.02, "O": 0.49, "Hf": 0.06, "Sc": 0.01, "In": 0.43}, "threshold_shift_V": 1.292, "largest_force_left_eV_per_angstrom": 0.069, "dopants": {"In": {"effective_coordination_number": 4.42, "oxygen_bond_angstrom": 2.115, "share_of_its_oxygens_on_Si": 0.36, "share_of_its_oxygens_on_Hf": 0.64}, "Sc": {"effective_coordination_number": 4.78, "oxygen_bond_angstrom": 2.053, "share_of_its_oxygens_on_Si": 0.47, "share_of_its_oxygens_on_Hf": 0.53}}, "Si_O_Si_bridges": 40, "oxygens_on_one_Si": 16, "O_O_bonds": 0}, "structure_from_the_learned_potentials": {"cell_angstrom": [10.5, 10.5, 29.0], "elements": "Si Si O O Si O Si O Si Si O O O O O O Si O O Si O O Si O O O O O Si O O O O Si O O Si Si O O Si O Si Si O O Si Si O O O O O O Si O O O O O O O Si O O Si O Si Si O O Si O O O Hf Hf O Hf Hf O Hf Hf O O O O O O Hf O O O O O O O O O Hf Hf O O O Hf Hf O O O Hf O O O O Hf O Hf O O Hf Hf O Hf Hf Hf Hf O O O O O Hf O Hf O O O O O Hf O O O Hf Sc In In O Sc O O O O O In Sc O O O O Sc In O O", "tags": "10101111000111100010000110110000000110011110001110101001110001100001000111221222111212212211122122212112111212222121112212112121112222112121112211111111111111111111", "positions_angstrom": [[10.299, 3.494, 11.957], [3.743, 7.962, 6.229], [0.382, 6.562, 12.514], [6.683, 7.696, 8.124], [9.456, 6.201, 11.831], [1.231, 7.798, 9.564], [6.868, 6.929, 13.357], [2.676, 5.577, 9.246], [7.82, 4.75, 7.282], [2.595, 2.684, 7.558], [5.491, 1.182, 6.395], [0.593, 0.846, 10.773], [4.939, 2.705, 15.221], [6.757, 6.777, 14.953], [6.119, 9.891, 10.551], [7.615, 5.301, 8.801], [2.109, 6.927, 8.538], [10.08, 1.79, 8.395], [6.044, 6.763, 10.507], [6.416, 6.373, 9.009], [4.412, 10.348, 8.357], [3.906, 3.559, 7.878], [4.159, 0.345, 6.821], [6.279, 8.376, 12.826], [6.068, 5.658, 12.717], [9.396, 4.462, 7.119], [3.842, 2.359, 12.866], [4.281, 1.129, 10.654], [6.806, 7.455, 6.512], [1.114, 6.364, 7.407], [6.284, 1.548, 8.892], [2.072, 2.208, 8.995], [2.573, 7.153, 5.377], [4.028, 4.717, 8.999], [5.128, 5.672, 8.346], [0.179, 3.34, 10.408], [10.099, 8.03, 9.668], [6.64, 1.864, 7.326], [7.368, 5.939, 6.257], [2.936, 10.299, 12.587], [0.373, 10.101, 15.39], [1.074, 4.025, 12.881], [6.586, 9.835, 12.128], [9.496, 8.738, 6.584], [3.752, 9.564, 5.929], [1.523, 3.654, 6.885], [4.04, 0.909, 12.23], [0.608, 1.954, 9.653], [4.611, 4.519, 10.553], [0.493, 5.216, 5.189], [9.128, 4.625, 11.959], [6.892, 3.44, 7.049], [8.136, 4.501, 17.703], [9.544, 8.254, 8.145], [1.056, 6.641, 5.814], [9.414, 6.663, 10.292], [9.741, 9.123, 10.747], [8.001, 10.445, 12.436], [3.296, 7.754, 7.793], [2.926, 1.389, 6.668], [8.011, 1.134, 6.929], [1.952, 0.581, 17.949], [3.616, 3.107, 14.299], [10.473, 7.84, 5.632], [5.292, 7.533, 5.896], [9.605, 1.288, 6.901], [10.063, 10.273, 6.519], [5.3, 0.445, 9.595], [0.107, 3.94, 6.181], [7.954, 8.522, 6.042], [10.096, 2.412, 5.792], [5.049, 5.856, 11.449], [0.601, 1.882, 20.202], [9.848, 1.558, 18.016], [1.888, 4.071, 21.994], [8.608, 0.57, 23.376], [8.552, 0.726, 16.666], [4.606, 7.576, 21.8], [3.361, 0.572, 23.385], [6.022, 2.322, 22.275], [9.616, 6.739, 19.052], [3.337, 9.739, 17.191], [4.322, 3.888, 19.608], [9.858, 4.074, 21.79], [7.504, 0.617, 18.432], [9.857, 0.573, 21.793], [4.657, 2.325, 23.752], [4.608, 8.067, 17.719], [4.607, 0.576, 21.798], [0.774, 5.822, 22.275], [2.163, 8.14, 18.304], [10.265, 1.131, 15.324], [0.712, 3.695, 16.631], [9.856, 7.573, 21.79], [1.887, 7.574, 21.995], [8.25, 2.525, 20.183], [9.905, 2.325, 23.75], [7.465, 9.323, 23.799], [7.464, 5.818, 23.804], [5.707, 0.457, 19.25], [6.022, 9.322, 22.278], [2.013, 7.153, 14.375], [4.91, 0.54, 17.394], [2.214, 2.322, 23.811], [0.112, 8.339, 18.335], [9.239, 0.875, 19.78], [0.06, 7.086, 16.621], [2.215, 9.323, 23.81], [9.107, 9.319, 19.417], [3.359, 7.572, 23.387], [7.136, 0.572, 21.984], [4.607, 4.08, 21.8], [1.887, 0.572, 21.997], [6.268, 9.178, 20.158], [0.774, 2.322, 22.279], [5.593, 2.275, 20.118], [9.957, 5.231, 17.092], [7.138, 5.795, 20.201], [9.906, 9.318, 23.75], [8.611, 7.569, 23.376], [0.419, 3.094, 14.659], [7.464, 2.32, 23.799], [2.282, 0.574, 19.885], [7.805, 7.708, 19.658], [0.773, 9.321, 22.278], [3.773, 7.679, 19.44], [7.137, 4.072, 21.985], [3.487, 4.675, 14.125], [7.325, 7.638, 17.862], [1.016, 9.527, 20.169], [7.134, 7.57, 21.992], [3.359, 4.072, 23.386], [9.906, 5.82, 23.747], [8.61, 4.069, 23.375], [10.031, 9.606, 16.732], [7.241, 9.963, 15.741], [4.656, 5.823, 23.762], [10.458, 4.333, 18.971], [2.214, 5.823, 23.806], [8.596, 4.375, 19.783], [10.487, 9.276, 14.044], [7.48, 2.165, 15.815], [4.658, 9.325, 23.756], [6.02, 5.82, 22.283], [9.946, 10.466, 12.126], [5.715, 0.766, 15.185], [3.012, 8.849, 13.956], [3.837, 9.874, 19.455], [2.311, 5.736, 12.945], [5.481, 0.355, 12.944], [4.502, 9.388, 15.373], [8.465, 6.944, 12.94], [9.914, 2.24, 12.926], [9.959, 5.043, 15.012], [6.457, 3.732, 16.571], [10.477, 7.084, 14.477], [1.961, 9.844, 15.626], [3.732, 6.642, 11.926], [2.261, 2.426, 14.889], [5.086, 4.204, 17.889], [1.022, 2.704, 18.296], [6.215, 8.206, 16.281], [3.611, 5.783, 19.766], [2.874, 2.606, 19.378]]}, "structure_after_r2SCAN": {"cell_angstrom": [10.5, 10.5, 29.0], "elements": "Si Si O O Si O Si O Si Si O O O O O O Si O O Si O O Si O O O O O Si O O O O Si O O Si Si O O Si O Si Si O O Si Si O O O O O O Si O O O O O O O Si O O Si O Si Si O O Si O O O Hf Hf O Hf Hf O Hf Hf O O O O O O Hf O O O O O O O O O Hf Hf O O O Hf Hf O O O Hf O O O O Hf O Hf O O Hf Hf O Hf Hf Hf Hf O O O O O Hf O Hf O O O O O Hf O O O Hf Sc In In O Sc O O O O O In Sc O O O O Sc In O O", "tags": "10101111000111100010000110110000000110011110001110101001110001100001000111221222111212212211122122212112111212222121112212112121112222112121112211111111111111111111", "positions_angstrom": [[10.17, 3.63, 11.815], [3.743, 7.962, 6.229], [0.216, 6.723, 12.426], [6.683, 7.696, 8.124], [9.278, 6.327, 11.79], [1.208, 7.764, 9.585], [6.704, 6.977, 13.374], [2.672, 5.573, 9.242], [7.82, 4.75, 7.282], [2.595, 2.684, 7.558], [5.491, 1.182, 6.395], [0.584, 1.016, 10.829], [4.837, 3.01, 15.058], [6.56, 6.766, 14.988], [6.015, 9.897, 10.582], [7.615, 5.301, 8.801], [2.109, 6.927, 8.538], [10.08, 1.79, 8.395], [6.064, 6.753, 10.52], [6.416, 6.373, 9.009], [4.412, 10.348, 8.357], [3.906, 3.559, 7.878], [4.159, 0.345, 6.821], [6.1, 8.454, 12.924], [5.919, 5.701, 12.746], [9.396, 4.462, 7.119], [3.766, 2.521, 12.745], [4.269, 1.247, 10.579], [6.806, 7.455, 6.512], [1.114, 6.364, 7.407], [6.284, 1.548, 8.892], [2.072, 2.208, 8.995], [2.573, 7.153, 5.377], [4.028, 4.717, 8.999], [5.128, 5.672, 8.346], [0.096, 3.462, 10.283], [10.088, 8.093, 9.661], [6.64, 1.864, 7.326], [7.368, 5.939, 6.257], [2.848, 10.467, 12.485], [0.261, 10.342, 15.283], [0.948, 4.193, 12.723], [6.463, 9.89, 12.159], [9.496, 8.738, 6.584], [3.752, 9.564, 5.929], [1.523, 3.654, 6.885], [3.969, 1.061, 12.139], [0.595, 2.04, 9.633], [4.59, 4.529, 10.557], [0.493, 5.216, 5.189], [8.989, 4.746, 11.854], [6.892, 3.44, 7.049], [8.019, 4.866, 17.485], [9.544, 8.254, 8.145], [1.056, 6.641, 5.814], [9.248, 6.817, 10.271], [9.797, 9.247, 10.701], [7.902, 10.442, 12.448], [3.296, 7.754, 7.793], [2.926, 1.389, 6.668], [8.011, 1.134, 6.929], [1.84, 0.901, 17.767], [3.494, 3.317, 14.138], [10.473, 7.84, 5.632], [5.292, 7.533, 5.896], [9.605, 1.288, 6.901], [10.063, 10.273, 6.519], [5.276, 0.471, 9.583], [0.107, 3.94, 6.181], [7.954, 8.522, 6.042], [10.096, 2.412, 5.792], [4.987, 5.893, 11.411], [0.498, 2.236, 20.003], [9.741, 1.889, 17.809], [1.756, 4.44, 21.788], [8.475, 0.939, 23.17], [8.418, 1.063, 16.473], [4.474, 7.945, 21.595], [3.229, 0.941, 23.18], [5.89, 2.691, 22.069], [9.487, 7.056, 18.964], [3.216, 10.014, 17.05], [4.254, 4.228, 19.349], [9.726, 4.443, 21.584], [7.402, 0.952, 18.261], [9.725, 0.942, 21.588], [4.525, 2.694, 23.546], [4.527, 8.365, 17.62], [4.474, 0.945, 21.592], [0.642, 6.191, 22.07], [2.039, 8.457, 18.168], [10.178, 1.374, 15.174], [0.674, 4.013, 16.428], [9.723, 7.942, 21.585], [1.755, 7.943, 21.79], [8.152, 2.896, 19.98], [9.773, 2.694, 23.544], [7.333, 9.692, 23.594], [7.332, 6.187, 23.599], [5.601, 0.812, 19.042], [5.889, 9.691, 22.072], [1.917, 7.353, 14.201], [4.791, 0.849, 17.207], [2.082, 2.692, 23.605], [-0.016, 8.644, 18.211], [9.126, 1.235, 19.573], [-0.038, 7.379, 16.485], [2.083, 9.692, 23.604], [8.993, 9.661, 19.277], [3.227, 7.941, 23.182], [7.004, 0.941, 21.778], [4.475, 4.449, 21.594], [1.754, 0.941, 21.792], [6.153, 9.541, 19.966], [0.642, 2.691, 22.073], [5.486, 2.628, 19.919], [9.867, 5.517, 16.886], [6.949, 6.157, 19.995], [9.774, 9.688, 23.544], [8.478, 7.938, 23.171], [0.33, 3.312, 14.502], [7.331, 2.689, 23.593], [2.188, 0.942, 19.689], [7.671, 8.066, 19.474], [0.641, 9.69, 22.073], [3.646, 8.008, 19.311], [7.005, 4.441, 21.779], [3.313, 4.877, 13.947], [7.302, 8.021, 17.652], [0.907, 9.887, 19.979], [7.001, 7.939, 21.786], [3.227, 4.441, 23.181], [9.773, 6.189, 23.541], [8.478, 4.439, 23.169], [9.911, 9.901, 16.625], [7.121, 10.246, 15.605], [4.524, 6.192, 23.556], [10.324, 4.64, 18.756], [2.081, 6.192, 23.601], [8.451, 4.747, 19.545], [10.363, 9.485, 13.96], [7.391, 2.537, 15.676], [4.526, 9.694, 23.55], [5.887, 6.189, 22.077], [9.848, 10.608, 12.064], [5.603, 1.074, 15.087], [2.951, 9.029, 13.846], [3.726, 10.223, 19.276], [2.168, 5.935, 12.746], [5.385, 0.49, 12.902], [4.391, 9.611, 15.272], [8.283, 7.036, 12.918], [9.774, 2.409, 12.814], [9.826, 5.304, 14.851], [6.373, 4.271, 16.179], [10.399, 7.34, 14.349], [1.848, 10.063, 15.486], [3.676, 6.745, 11.779], [2.156, 2.614, 14.737], [5.04, 4.51, 17.648], [0.922, 3.022, 18.085], [6.084, 8.462, 16.112], [3.535, 6.108, 19.575], [2.779, 2.962, 19.154]]}, "run_times": ["melt and quench of 2 cells with the learned potential PET-MAD, 64 runs (164 atoms): 2,557 to 7,213 s each on 4 vCPUs (AMD EPYC, Intel Xeon).", "r²SCAN relaxation, 128 runs (164 atoms): 101 to 719 s each on 16 vCPUs (AMD EPYC, Intel Xeon).", "HSE06 single point, 4 runs (164 atoms): 594 to 761 s each on 16 vCPUs (AMD EPYC, Intel Xeon)."]}